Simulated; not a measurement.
{"formula": "K2NbBr2Cl4", "space_group": "C2/m", "property": "orbital make-up of the electronic states", "method": {"name": "r²SCAN+rVV10, with Löwdin's projections of the states", "program": "our DFT code", "known_error": "In our tests on 61 crystals, our DFT code and VASP agreed within 0.05 eV on a centre and 1 point on a share nine times in ten, but another choice of orbitals often changes a share by 10 to 60% of itself, and typically moves a centre by 0.1 eV, or by 0.3 for an early metal's d and 0.7 for a metal's p."}, "notes": ["Our DFT code projects the states on free atoms' orbitals, made orthogonal by Löwdin's method, and our own script averages over energy, so counts and shares are approximate.", "A shell's centre is the mean energy of the middle 80% of its filled states, over all its element's atoms, and its marks are the means around their 10% and 90% points. Its count includes its share of the bonds, so a formally empty shell has one too.", "Energies are from the valence-band top, and states are counted down to −17 eV. A shell may have gaps between its marks, so its centre is a mean and needn't be a level. Weight in a distant band can pull a mark far out, and the centre too.", "The shares of the highest filled and the lowest empty state are means over any states that are degenerate with them. Those within 0.3 eV can differ, since a flatter band nearby can outweigh that state.", "The rest of the states lies in shells that aren't named, such as most elements' outer s, or in no orbital, as between the atoms. Most metals' empty p shells aren't projected on, so their neighbours' counts and shares take in part of that weight.", "These states are calculated without spin–orbit coupling, which would split Br 4p.", "The remaining notes are on the crystal's structure and ground state.", "Without a U, the gap in r²SCAN+rVV10 of a compound with moments on an open d shell can be several times too narrow.", "r²SCAN+rVV10 can choose the wrong magnetic order, or give one to a crystal that really has none."], "caution": "The crystal's structure or ground state is in some doubt; see the notes after the results.", "values": {"filled_shells": {"K 3p": {"electrons_per_atom": 6.0, "centre_eV": -14.03, "lower_mark_eV": -14.1, "upper_mark_eV": -14.0}, "Nb 4d": {"electrons_per_atom": 3.6, "centre_eV": null, "lower_mark_eV": null, "upper_mark_eV": -0.3}, "Br 4p": {"electrons_per_atom": 5.5, "centre_eV": -3.29, "lower_mark_eV": -4.8, "upper_mark_eV": -2.5}, "Cl 3p": {"electrons_per_atom": 5.5, "centre_eV": -4.09, "lower_mark_eV": -5.5, "upper_mark_eV": -2.7}}, "shares_within_0.3_eV_of_the_valence_band_top_percent": {"Nb 4d": 66, "Cl 3p": 15, "Br 4p": 15, "the rest": 3}, "shares_within_0.3_eV_of_the_conduction_band_bottom_percent": {"Nb 4d": 73, "Cl 3p": 16, "Br 4p": 7, "the rest": 5}, "shares_of_the_highest_filled_state_percent": {"Nb 4d": 64, "Br 4p": 18, "Cl 3p": 16, "the rest": 2}, "shares_of_the_lowest_empty_state_percent": {"Nb 4d": 75, "Cl 3p": 12, "Br 4p": 9, "the rest": 5}, "other_spins_edge_below_the_valence_band_top_eV": 2.28, "other_spins_edge_above_the_conduction_band_bottom_eV": 0.45, "top_and_bottom_have_opposite_spins": false}, "structure": {"cell": {"a": 12.545, "b": 6.897, "c": 7.064, "beta": 124.23}, "sites": [["K", "4i", 0.2487, 0, 0.7729], ["Nb", "2a", 0, 0, 0], ["Br", "4i", 0.2477, 0, 0.3032], ["Cl", "8j", 0.0268, 0.2437, 0.7857]], "relaxed_in": "r²SCAN+rVV10", "starting_structure": "a calculated one from the Alexandria database"}, "ground_state": {"method": "r²SCAN+rVV10", "program": "our DFT code", "energy_above_hull_meV_per_atom": 3, "magnetic_order": "ferromagnetic", "kind_of_order_is_decided_in_this_method": false}, "notes_on_the_results": {"notes": ["Part of Nb 4d lies far down, among the s bands, which pull its lower mark down to −11.0 eV, and can pull its centre too, which comes out at −4.40 eV, so neither is given as a value.", "The highest energy at which K 3p holds most of the states is −13.96 eV, and the next band begins 7.85 eV above that.", "The remaining notes are on the crystal's structure and ground state.", "The magnetic order is undecided, since the lowest states are too close to rank with confidence.", "The gap depends on the order: in r²SCAN+rVV10 and on the same k-points, another state, with opposed spins and no net moment, has a gap that is 0.29 eV wider."]}, "run_times": {"this_property": ["Our DFT code, r²SCAN+rVV10 single point with density of states (9 atoms, 180 k-points, 1,210-point k-mesh for the density of states, spin-polarised): 63 s on 16 vCPUs (AMD EPYC)."]}}